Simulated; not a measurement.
{"material": "amorphous Hf₅₄Al₂₁Sc₁₅Mg₁₀ oxide", "family": "amorphous high-κ oxides", "design": {"base": "Hf", "second": "Sc", "second_percent": 15, "third": "Al", "third_percent": 21, "fourth": "Mg", "fourth_percent": 10, "nitrogen": 0}, "nominal_atomic_percent": {"Al": 7.72, "Hf": 19.85, "Mg": 3.68, "O": 63.24, "Sc": 5.51}, "method": "One cell of this glass, which learned potentials quenched from the melt and DFT then relaxed. One cell's values scatter about the glass's. Springs kept the hot anions from pairing. So fast a quench leaves more disorder than a real glass has, and the composition may really crystallise or unmix. VASP then calculated the cells in r²SCAN+rVV10 at one k-point, without spin. A cell counts as relaxed if no force is over 0.15 eV/Å. A learned potential proposes how the ions follow a strain or a field, and directions in which it slides are pinned. That can leave one cell's modulus a fifth too high. The moduli are Voigt's averages, an upper bound. Neighbours are counted within 1.32 times the cation's usual distance to its three nearest anions, and their means are over the cations. The mean bond length averages each kind of bond's median. The formation energy is from the elements' crystals and molecules, whose runs had their own cutoff and k-meshes, with no correction. The electrons' responses are plain r²SCAN's. The spectrum is of independent electrons on a finer mesh, with the empty bands raised by HSE06's shift. Tauc's line is fitted where α is 30,000 to 200,000 per cm, and no gap is given where it ends well below the cells' lowest transitions. The index is at 633 nm, from ε∞ in a finite field, with that spectrum's dispersion.", "check_against_measurements": {"summary": "Against measurements on dense films and bulk glasses of oxides and oxynitrides, this method's mean error, and its root-mean-square error in a change, were: density 1% low and 5% (45 cases); Young's modulus 18% low and 21% (29 cases); index 1% high and 3% (34 cases); dielectric constant κ 3% low and 37% (76 cases); Tauc gap 13% low and 23% (31 cases, and 1 with no value). Over amorphous materials of all sorts, they were 1% high and 2% for 50 bond lengths, and 1% high and 13% for 53 coordination numbers. No formation energy or thermal conductivity was compared.", "properties": {"density": {"bar": "met", "least_change_taken_as_resolved": "12%"}, "Young's modulus": {"bar": "missed, with an error in a change of 21% (23% among films), against a bar of 11% and 64% for predicting no change", "least_change_taken_as_resolved": "26%"}, "refractive index": {"bar": "missed, with an error in a change of 4.1% among films, against a bar of 3.5% and 19% for predicting no change", "least_change_taken_as_resolved": "7%"}, "dielectric constant κ": {"bar": "missed, with an error in a change of 37% (45% among films), against a bar of 15% and 90% for predicting no change", "least_change_taken_as_resolved": "57%"}, "Tauc gap": {"bar": "missed, with an error in a change of 23%, against a bar of 9% and 39% for predicting no change", "least_change_taken_as_resolved": "26%"}, "mean bond length": {"bar": "missed, with an error in a change of 2.7% among films, against a bar of 2% and 22% for predicting no change", "least_change_taken_as_resolved": "4%"}, "mean coordination number": {"bar": "missed, with an error in a change of 13% (15% among films), against a bar of 10% and 69% for predicting no change", "least_change_taken_as_resolved": "17%"}}}, "atoms_in_the_cell": {"Al": 7, "Hf": 20, "Mg": 4, "O": 62, "Sc": 5}, "density_g_per_cm3": 7.15, "youngs_modulus_gpa": 162.796, "mean_coordination": 5.722, "mean_bond_length_angstrom": 2.045, "formation_energy_ev_per_atom": -3.572, "bulk_modulus_gpa": 144.76, "shear_modulus_gpa": 62.014, "failures": [], "structure_from_the_learned_potential": {"cubic_cell_side_angstrom": 10.581, "positions_angstrom": {"Al": [[2.421, 4.444, 1.462], [7.78, 6.808, 2.787], [9.725, 0.11, 10.364], [2.176, 2.98, 5.498], [8.097, 3.734, 1.518], [7.082, 0.066, 8.881], [5.777, 2.404, 10.337]], "Hf": [[9.669, 3.855, 6.778], [1.633, 9.309, 1.773], [9.94, 6.456, 0.675], [10.462, 1.65, 2.162], [4.269, 0.72, 5.621], [6.871, 8.836, 6.031], [4.841, 3.817, 4.577], [10.519, 4.801, 3.844], [5.131, 6.192, 8.706], [3.477, 1.638, 2.232], [10.048, 8.365, 7.991], [2.252, 6.669, 9.768], [6.818, 8.513, 0.366], [5.02, 8.894, 3.014], [1.22, 1.071, 8.089], [2.504, 6.823, 4.03], [8.845, 0.676, 5.76], [5.388, 5.319, 1.539], [0.942, 10.233, 4.75], [0.095, 3.584, 9.67]], "Mg": [[7.602, 5.915, 6.395], [4.995, 6.5, 5.502], [4.031, 0.091, 9.87], [1.9, 5.83, 6.87]], "O": [[6.055, 2.643, 3.676], [10.455, 10.218, 1.3], [3.068, 10.478, 1.0], [7.271, 10.418, 4.775], [9.577, 7.231, 9.497], [5.11, 2.416, 6.324], [8.217, 2.46, 6.082], [5.763, 9.696, 9.591], [6.44, 3.819, 0.589], [2.689, 9.985, 5.669], [1.72, 2.722, 1.675], [9.683, 6.418, 2.885], [6.923, 1.802, 9.049], [1.648, 0.514, 3.016], [1.345, 7.587, 7.999], [4.019, 3.733, 2.073], [3.244, 2.302, 4.271], [3.093, 4.378, 5.948], [2.656, 10.288, 8.495], [6.464, 9.733, 1.885], [3.81, 7.756, 9.104], [1.144, 5.098, 0.182], [0.311, 0.876, 6.283], [5.332, 8.289, 4.79], [5.976, 7.132, 7.149], [0.525, 3.376, 5.203], [5.141, 9.923, 6.782], [1.127, 7.708, 0.605], [5.284, 1.45, 1.217], [0.879, 6.279, 5.156], [6.066, 4.851, 5.748], [6.125, 6.604, 10.344], [8.179, 9.936, 10.111], [5.414, 4.225, 8.549], [9.168, 4.598, 0.266], [4.314, 2.004, 9.453], [8.571, 7.589, 6.794], [4.363, 5.732, 3.735], [7.766, 7.573, 4.396], [10.203, 9.132, 5.879], [3.191, 7.161, 5.932], [8.2, 1.907, 1.763], [10.188, 1.806, 0.08], [0.397, 4.82, 7.966], [8.396, 7.628, 1.267], [7.908, 10.181, 7.356], [9.146, 5.261, 5.28], [10.032, 2.378, 8.155], [3.129, 5.362, 8.464], [9.817, 0.725, 3.942], [8.092, 4.579, 7.714], [3.567, 5.741, 0.594], [2.659, 1.861, 6.782], [3.225, 8.155, 2.608], [9.763, 3.543, 2.558], [1.731, 5.285, 2.901], [7.315, 5.118, 2.472], [4.59, 0.251, 3.609], [0.965, 8.471, 3.648], [10.521, 10.154, 8.876], [6.009, 7.288, 2.141], [1.84, 2.694, 9.163]], "Sc": [[6.708, 1.066, 2.726], [9.74, 7.437, 4.888], [3.297, 8.797, 7.336], [3.599, 3.286, 8.129], [6.698, 3.181, 7.387]]}}, "structure_relaxed_by_dft": {"cubic_cell_side_angstrom": 10.561, "positions_angstrom": {"Al": [[2.418, 4.442, 1.445], [7.754, 6.796, 2.778], [9.703, 0.102, 10.346], [2.166, 2.958, 5.492], [8.082, 3.727, 1.515], [7.061, 0.052, 8.86], [5.771, 2.382, 10.33]], "Hf": [[9.652, 3.85, 6.761], [1.631, 9.285, 1.772], [9.923, 6.457, 0.687], [10.447, 1.644, 2.155], [4.264, 0.729, 5.61], [6.863, 8.812, 6.012], [4.826, 3.816, 4.583], [10.504, 4.789, 3.831], [5.115, 6.179, 8.685], [3.486, 1.635, 2.227], [10.024, 8.357, 7.972], [2.231, 6.652, 9.726], [6.804, 8.488, 0.365], [5.003, 8.884, 2.999], [1.217, 1.077, 8.085], [2.502, 6.806, 4.02], [8.841, 0.664, 5.758], [5.384, 5.308, 1.511], [0.944, 10.222, 4.734], [0.084, 3.586, 9.659]], "Mg": [[7.594, 5.899, 6.379], [4.985, 6.504, 5.485], [4.019, 0.077, 9.842], [1.892, 5.817, 6.85]], "O": [[6.032, 2.623, 3.684], [10.431, 10.193, 1.303], [3.077, 10.443, 1.001], [7.262, 10.403, 4.756], [9.542, 7.239, 9.489], [5.093, 2.428, 6.335], [8.205, 2.45, 6.093], [5.747, 9.662, 9.569], [6.437, 3.801, 0.585], [2.692, 9.972, 5.652], [1.715, 2.721, 1.665], [9.655, 6.408, 2.879], [6.911, 1.786, 9.038], [1.654, 0.512, 3.004], [1.331, 7.577, 7.972], [4.011, 3.728, 2.058], [3.237, 2.294, 4.264], [3.077, 4.365, 5.931], [2.648, 10.26, 8.474], [6.448, 9.717, 1.874], [3.799, 7.739, 9.093], [1.14, 5.09, 0.177], [0.326, 0.88, 6.271], [5.311, 8.29, 4.779], [5.965, 7.132, 7.133], [0.52, 3.364, 5.191], [5.141, 9.916, 6.777], [1.124, 7.692, 0.604], [5.285, 1.445, 1.232], [0.87, 6.27, 5.14], [6.051, 4.855, 5.751], [6.113, 6.576, 10.327], [8.166, 9.897, 10.084], [5.406, 4.213, 8.56], [9.15, 4.597, 0.271], [4.303, 1.989, 9.454], [8.557, 7.566, 6.781], [4.345, 5.725, 3.732], [7.735, 7.551, 4.392], [10.146, 9.146, 5.853], [3.184, 7.15, 5.928], [8.187, 1.899, 1.751], [10.179, 1.794, 0.071], [0.398, 4.825, 7.953], [8.381, 7.629, 1.274], [7.893, 10.151, 7.343], [9.129, 5.248, 5.266], [10.013, 2.375, 8.14], [3.126, 5.348, 8.433], [9.806, 0.732, 3.935], [8.082, 4.578, 7.712], [3.556, 5.73, 0.577], [2.663, 1.845, 6.773], [3.216, 8.131, 2.598], [9.746, 3.536, 2.54], [1.721, 5.285, 2.88], [7.295, 5.106, 2.469], [4.582, 0.252, 3.603], [0.965, 8.455, 3.644], [10.501, 10.14, 8.857], [5.992, 7.271, 2.139], [1.837, 2.702, 9.143]], "Sc": [[6.715, 1.049, 2.747], [9.722, 7.427, 4.872], [3.317, 8.781, 7.313], [3.599, 3.278, 8.119], [6.694, 3.176, 7.392]]}}, "run_times": ["melt and quench on the learned potential PET-MAD-S 1.6 (with VASP's single points, to correct its pressure), 6 runs (98 to 103 atoms): 5,812 to 8,053 s each on 4 vCPUs (AMD EPYC, Intel Xeon).", "r²SCAN+rVV10 relaxation in VASP, 6 runs (98 to 103 atoms): 301 to 1,482 s each on 16 vCPUs (AMD EPYC, Intel Xeon).", "r²SCAN response to a field in VASP, 4 runs (98 to 103 atoms): 1,814 to 2,163 s each on 16 vCPUs (AMD EPYC).", "r²SCAN+rVV10 force constants in VASP, 4 runs (98 to 103 atoms): 729 to 1,220 s each on 16 vCPUs (AMD EPYC, Intel Xeon).", "r²SCAN+rVV10 elastic constants in VASP, 6 runs (98 to 103 atoms): 1,066 to 3,000 s each on 16 vCPUs (AMD EPYC, Intel Xeon).", "HSE06 levels in VASP, 4 runs (98 to 103 atoms): 163 to 367 s each on 16 vCPUs (AMD EPYC, Intel Xeon).", "r²SCAN optical spectrum in VASP, 4 runs (98 to 103 atoms): 502 to 1,246 s each on 16 vCPUs (AMD EPYC, Intel Xeon)."]}